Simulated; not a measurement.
{"formula": "Sc5ZrNi4", "space_group": "P4/mmm", "property": "surface energy and work function", "of": {"face": "(1 0 0)", "terminations": ["ZrNi4, with 5 Sc at 1.58 Å beneath it as cut", "5 Sc, with ZrNi4 at 1.58 Å beneath it as cut"]}, "method": {"name": "r²SCAN on a slab", "program": "dft", "known_error": "In our r²SCAN tests on four faces of Fe and Ni, work functions were 0.25 to 1.0 eV too low, and Fe's mean surface energy matched measurement; other magnets' are untested."}, "notes": ["The slab was started in the crystal's magnetic order, and no other was tried at the face.", "The surface stress is rough: in our test on one face of a metal, it went from 0.8 to 1.9 N/m with the mesh and the thickness.", "The slab's two sides differ, so its energy and stress are their means, and any pair of numbers is in the order of the terminations.", "The slab is bare and stoichiometric. A learned potential (PET-OMat) chose its cut and starting positions, from which r²SCAN relaxed it, with its middle held. A reconstruction may have been missed, and no other thickness was tried."], "caution": "The crystal's structure or ground state is in some doubt; see the notes after the results.", "values": {"mean_surface_energy_J_per_m2": 1.84, "work_function_eV": [4.03, 3.36], "mean_tensile_surface_stress_averaged_over_directions_N_per_m": 0.9, "outer_atoms_move_out_from_slab_middle_A": [{"Zr": -0.21, "Ni": -0.27}, {"Sc": -0.07}]}, "structure": {"cell": {"a": 3.158, "c": 17.252}, "sites": [["Sc", "1a", 0, 0, 0], ["Sc", "2g", 0, 0, 0.1826], ["Sc", "2g", 0, 0, 0.3634], ["Zr", "1d", 0.5, 0.5, 0.5], ["Ni", "2h", 0.5, 0.5, 0.0914], ["Ni", "2h", 0.5, 0.5, 0.2727]], "relaxed_in": "r²SCAN", "starting_structure": "a calculated one from the Alexandria database", "slab": {"atoms": 80, "thickness_A": 12.6, "surface_cell": {"a": 6.32, "b": 17.54, "gamma": 100.4}}}, "ground_state": {"method": "r²SCAN", "program": "dft", "energy_above_hull_meV_per_atom": 38, "magnetic_order": "antiferromagnetic", "kind_of_order_is_decided_in_this_method": false}, "notes_on_the_results": {"notes": ["The cut breaks 29.4 Sc–Ni (2.72 to 2.73 Å), 9.2 Sc–Sc (3.16 Å), 7.3 Ni–Ni (3.16 Å), 7.3 Sc–Zr (3.25 Å) and 1.8 Zr–Zr (3.16 Å) bonds per nm², for the two new faces together.", "Another cut of this face gives 1.84 J/m², as the mean of its two sides.", "The remaining notes are on the crystal's structure and ground state.", "The magnetic order is undecided, since the lowest states are too close to rank with confidence. Only some starts reach its moments, and DFT often gives such a metal moments that the real one lacks, so this one's may not be real."]}, "run_times": {"this_property": ["The learned potential PET-OMat, first guess at the structure, which DFT may not use (20 atoms): 9 s on 4 vCPUs (AMD EPYC).", "The learned potential PET-OMat, screening and relaxations of candidate slabs, 4 runs: from 63 s (at most 100 atoms, 3 faces) to 3.6 min (at most 96 atoms, 7 faces) on 16 vCPUs, summing to 7.7 min.", "r²SCAN relaxation in a fixed cell, 3 runs (spin-polarised, cell with vacuum): from 88 s (20 atoms, 81 k-points, 4 steps) to 28 min (80 atoms, 18 k-points, 5 steps) on 16 vCPUs, summing to 52 min.", "r²SCAN relaxation in a fixed cell (80 atoms, 18 k-points, spin-polarised, cell with vacuum, 7 steps): 20 min on 32 vCPUs (AMD EPYC).", "r²SCAN single point, 7 runs (spin-polarised): from 2.4 min (20 atoms, 169 k-points, cell with vacuum) to 53 min (80 atoms, 36 k-points, cell with vacuum) on 16 vCPUs (Intel Xeon), summing to 2.0 h.", "Together these used 58 vCPU-hours.", "These runs were for 4 cuts of its faces together."]}}